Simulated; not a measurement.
{"formula": "CoGa3", "space_group": "P4_2/mnm", "property": "relaxed structure and ground state", "method": {"name": "HSEsol", "program": "dft", "in_general": "The crystal is relaxed with density functional theory in a plane-wave PAW code, using HSEsol, a hybrid of PBEsol with a quarter of exact exchange at short range, with spin. DFT starts from a learned potential's guess (PET-MAD or PET-OMat) where that lies near the starting structure, and from the starting structure too where the guess goes far. A few collinear magnetic orders are tried wherever a moment survives, and the relaxation keeps the starting symmetry unless such an order lowers it. All this is at 0 K, for perfectly ordered crystals, without zero-point energy, spin–orbit coupling, a Hubbard U or long-range dispersion forces. Here r²SCAN relaxes each crystal first and searches its magnetic orders. HSEsol then relaxes it again on a coarser k-mesh, and its energy is corrected to the usual mesh by the change that r²SCAN shows between the two. In HSE06, where we tested it, that leaves an error of about 2 meV per atom in an insulator, and up to 20 in a metal. Where both functionals give a crystal no moments and a gap of over 0.15 eV, and r²SCAN shows that the coarser mesh displaces its structure, that is corrected in the same way.", "caveats": ["The hcp Co that was compared keeps the crystal's symmetry. In our tests in HSE06, a state of its d orbitals with lower symmetry lay up to 0.11 eV per atom below that, though still above fcc Co.", "HSEsol keeps HSE06's screening length, which HSE06's authors chose partly by its agreement with 13 solids' measured band gaps."]}, "notes": ["HSEsol began from r²SCAN's result, and ran on a coarser k-mesh. Its energy is corrected to the usual mesh by the change that r²SCAN shows between the two, which in a metal leaves it uncertain by 5 to 20 meV per atom.", "The hcp Co that was compared keeps the crystal's symmetry. In our tests in HSE06, a state of its d orbitals with lower symmetry lay up to 0.11 eV per atom below that, though still above fcc Co."], "structure": {"cell": {"a": 6.13, "c": 6.294}, "sites": [["Co", "4f", 0.155, 0.155, 0], ["Ga", "4c", 0, 0.5, 0], ["Ga", "8j", 0.3484, 0.3484, 0.2562]], "relaxed_in": "HSEsol", "starting_structure": "a measured one from the Crystallography Open Database", "before_relaxation": {"space_group": "P4_2/mnm", "cell": {"a": 6.23, "c": 6.431}, "sites": [["Co", "4f", 0.1538, 0.1538, 0], ["Ga", "4c", 0, 0.5, 0], ["Ga", "8j", 0.348, 0.348, 0.2546]]}}, "values": {"volume_Å3_per_atom": 14.78, "density_g_per_cm3": 7.53, "formation_energy_eV_per_atom": -0.183, "band_gap_eV": 0.0, "magnetic_order": "none"}, "measured": ["Measured at an unlisted temperature: a = 6.230 Å and c = 6.431 Å (Journal of Solid State Chemistry 164, 100, 2002; COD 1536084). The relaxed volume is 5.2% smaller. In the measured cell, the relaxed fractional coordinates put every atom within 0.02 Å of its measured place."], "notes_on_the_results": {"notes": ["Relaxed CoGa₃: space group P4_2/mnm, 16 atoms in the primitive cell, 14.78 Å³ per atom, 7.53 g/cm³", "Neighbours: Co has 8 Ga (2 at 2.32, 2 at 2.33 and 4 at 2.43 Å) and 1 Co at 2.69 Å. Ga1 has 2 Co at 2.32 Å (180° apart) and 8 Ga (4 at 2.79 and 4 at 2.83 Å). Ga2 has 3 Co (1 at 2.33 and 2 at 2.43 Å) and 5 Ga (1 at 2.63, 2 at 2.79 and 2 at 2.83 Å).", "Formation energy: −0.183 eV per atom, from ferromagnetic fcc Co (space group Fm-3m; HSEsol puts this form 172 meV per atom lower than hcp Co) and α-Ga (space group Cmce).", "Magnetism: no moments. No lower state with moments came from a search in r²SCAN, or from a start with high spins in HSEsol.", "r²SCAN had relaxed the crystal to 15.28 Å³ per atom.", "Band gap (HSEsol): none, so it is a metal."]}, "run_times": {"this_calculation": ["r²SCAN single point, 8 runs (16 atoms): from 6 s (54 k-points) to 26 s (360 k-points) on 4 vCPUs (AMD EPYC), summing to 2.5 min.", "r²SCAN single point, 5 runs (spin-polarised, light settings): from 13 s (16 atoms, 128 k-points) to 30 s (32 atoms, 4×4×4 k-mesh) on 16 vCPUs (AMD EPYC), summing to 1.8 min.", "r²SCAN relaxation (16 atoms, 150 k-points, 5 steps): 11 s on 16 vCPUs (AMD EPYC).", "HSEsol single point, 3 runs (16 atoms, 54 k-points): from 61 s to 5.3 min (spin-polarised) on 16 vCPUs, summing to 8.5 min.", "HSEsol relaxation (16 atoms, 54 k-points, 4 steps): 4.5 min on 16 vCPUs (AMD EPYC).", "Together these used 4.1 vCPU-hours."]}}